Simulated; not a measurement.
{"formula": "Sr2GaSnN", "space_group": "P2_1/m", "property": "plasma frequency and Fermi velocity", "method": {"name": "r²SCAN+rVV10", "program": "The DFT code and BoltzTraP2 26.3.1", "known_error": "In our tests on 28 metals, its plasma frequencies missed the measured ones by 13% in the median and were mostly too high, most of all in the magnets Fe and FeSn, at 1.7 and 2.6 times the measured."}, "notes": ["BoltzTraP2 interpolated the bands from 600 irreducible k-points. The sums over the Fermi surface are at 300 K, without spin–orbit coupling. The plasma frequency is Drude's, unscreened. All electrons are taken to have one mean free path λ, which isn't calculated. Correlations that make electrons heavier are left out."], "caution": "Some of these results are doubtful; see the notes after them.", "values": {"plasma_frequency_eV": 0.72, "rms_fermi_velocity_1e5_m_per_s": 2.89, "resistivity_times_mean_free_path_1e-16_ohm_m2": 330, "lowest_plasma_frequency_eV": 0.32, "highest_plasma_frequency_eV": 1.09, "resistivity_times_mean_free_path_along_best_axis_1e-16_ohm_m2": 172, "resistivity_times_mean_free_path_along_worst_axis_1e-16_ohm_m2": null}, "structure": {"cell": {"a": 7.07, "b": 4.231, "c": 8.929, "beta": 108.89}, "sites": [["Sr", "2e", 0.1923, 0.25, 0.3707], ["Sr", "2e", 0.1966, 0.25, 0.9676], ["Ga", "2e", 0.5484, 0.25, 0.7615], ["Sn", "2e", 0.6799, 0.25, 0.2998], ["N", "2e", 0.8281, 0.25, 0.8333]], "relaxed_in": "r²SCAN+rVV10", "starting_structure": "a calculated one, made by putting other elements into a structure from the Materials Project or the Crystallography Open Database and relaxing it with the learned potential PET-OMat"}, "ground_state": {"method": "r²SCAN+rVV10", "program": "dft", "energy_above_hull_meV_per_atom": 0, "magnetic_order": "none"}, "notes_on_the_results": {"notes": ["The plasma frequency is 1.09 eV along b, 0.49 at 3° from [101] and 0.32 at 17° from [10−1], with a root mean square of 0.72. On their own k-mesh, these sums have 0.059 states per eV and atom at the Fermi level.", "The resistivity times λ is 172 × 10⁻¹⁶ Ω m² along b, 423 along [101] and 1100 at 13° from [10−1], with a harmonic mean of 330. A product of over 999 isn't given as a value, since it is only rough, and the k-mesh's noise can make it far too low.", "In this method it has few carriers, whose number rests on a slight overlap of the bands, so these figures are only rough.", "The remaining notes are on the crystal's structure and ground state.", "The ground state's bands, in r²SCAN+rVV10, touch or overlap only slightly, and that functional can close a real gap."]}, "run_times": {"this_property": ["r²SCAN+rVV10 single point with band energies, 5 runs (10 atoms, 180 k-points): from 10 s (bands at 88 k-points) to 26 s (bands at 600 k-points) on 16 vCPUs (AMD EPYC), summing to 84 s.", "BoltzTraP2, band interpolation and Boltzmann transport, 3 runs (10 atoms, 4 bands): from 3 s (88 irreducible k-points) to 4 s (600 irreducible k-points) on 4 vCPUs (AMD EPYC), summing to 10 s.", "Together these used 23 vCPU-minutes."]}}